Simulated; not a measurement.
{"formula": "CrMn2Ni9", "space_group": "P4/mmm", "property": "optical response and colour of a metal", "method": {"name": "r²SCAN", "program": "dft", "known_error": "In our tests on 21 metals, its reflectance near 633 nm missed the measured one by 4 percentage points in the median, but by 19 to 28 in copper, TiN and AuAl₂, and in an earlier test by 38 in VN."}, "notes": ["The spectrum is that of independent particles, without local fields or spin–orbit coupling. The free electrons' damping isn't calculated, but taken as 0.1 eV. The transitions between bands are smeared by 0.1 eV, and their lifetimes, which would smooth peaks and dips, are left out.", "A reflectance is a flat surface's at normal incidence, and the colour is that of its mirror reflection in daylight. They and ε are means over polarisations. The film is free-standing and has that mean ε, and the sunlight is AM1.5G. The sphere is far smaller than the wavelength, and a value for a range is a mean over photon energy. The dip is the lowest clear local minimum from 390 to 750 nm, and its place is only rough.", "These are the figures of the magnetic order that is given, and can change much with that order. The plasma energy and colour can be far off if the moments are false.", "The lowest plasmon is taken as the first energy at which ε₁ rises through zero with an ε₂ under 2, or under 5 if that zero is sharp. The strongest peak of energy loss can lie far higher.", "The remaining notes are on the crystal's structure and ground state.", "r²SCAN puts the magnetic metals Cr, Fe and Co too low in energy beside many of their compounds, so one that has been made can seem unstable, most of all where that element is among its competing phases.", "r²SCAN can give a metal moments that are too large, or that the real one lacks, and can choose the wrong order."], "values": {"unscreened_plasma_energy_of_free_electrons_eV": 3.84, "least_unscreened_plasma_energy_over_polarisations_eV": 3.44, "polarisation_of_plasmon_and_onset": "across c", "lowest_plasmon_eV": 7.84, "interband_onset_eV": null, "reflectance_percent": {"450 nm": 61, "550 nm": 64, "633 nm": 56, "650 nm": 54}, "permittivity_at_633_nm": {"ε1": 10, "ε2": 30}, "dip_in_reflectance": {"wavelength_nm": 700, "reflectance_percent": 51}, "interband_ε2": {"0.5 eV": 83, "0.75 eV": 61, "1 eV": 41, "1.25 eV": 35, "1.5 eV": 24, "2 eV": 33, "3 eV": 21, "5 eV": 5.2}, "colour_CIELAB": {"L*": 84, "a*": -4, "b*": 1, "C*": 4}, "sunlight_absorbed_by_an_opaque_piece_percent": 36, "daylight_through_a_10_nm_film_percent": 12, "width_of_hyperbolic_range_eV": 0.0, "absorption_of_a_small_sphere_in_water_um2_per_um3": {"400 to 700 nm": 9.9, "700 to 1350 nm": 5.0}, "mean_interband_ε2_from_800_to_2500_nm": 46}, "structure": {"cell": {"a": 3.537, "c": 10.642}, "sites": [["Cr", "1a", 0, 0, 0], ["Mn", "2g", 0, 0, 0.3333], ["Ni", "1c", 0.5, 0.5, 0], ["Ni", "2e", 0, 0.5, 0.5], ["Ni", "2h", 0.5, 0.5, 0.3325], ["Ni", "4i", 0, 0.5, 0.1646]], "relaxed_in": "r²SCAN", "starting_structure": "a calculated one from the Alexandria database"}, "ground_state": {"method": "r²SCAN", "program": "dft", "energy_above_hull_meV_per_atom": 10, "magnetic_order": "ferromagnetic"}, "notes_on_the_results": {"notes": ["The free electrons' plasma energy is 3.84 eV (4.0 across c and 3.4 along c). The plasmon is given for light polarised across c, where the crystal conducts best. That polarisation's ε₁ first rises through zero at 1.65 eV, but with an ε₂ of 19 that is too damped to count as a plasmon. The lowest zero that is sharp, or has little loss, is the plasmon at 7.84 eV. By axis, the lowest plasmons are: 7.84 eV (a zero at 1.65 eV is too damped) across c and 7.83 eV (a zero at 1.70 eV is too damped) along c.", "Up to 8 eV, the mean ε₂ of the transitions between bands has local peaks of 37 at 2.1 eV and 8.2 at 5.4 eV. For light polarised across c, the ε₂ of the transitions between bands is already over 1 at 0.3 eV, the lowest energy that is looked at, so no onset is given. A clear window, in which it stays under 1 just above the plasmon, is looked for only where the plasmon lies under 5 eV.", "Between 0.5 and 5 eV, a small sphere of it in water absorbs with its most prominent peak at 4.86 eV, where its cross-section for each volume is 105 μm² per μm³ and ε is −3.1 + 4.9i. The sphere's plasmon needs ε₁ near −3.5 and a small ε₂."]}, "run_times": {"this_property": ["r²SCAN single point with independent-particle optics (12 atoms, 726 k-points, 363-point k-mesh for the optics, 217 bands, k·p interpolation between the k-points, spin-polarised): 2.1 min on 16 vCPUs (AMD EPYC)."]}}